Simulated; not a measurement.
{"formula": "IrSb2", "space_group": "P2_1/c", "property": "point defect", "of": {"defect": "C on Sb's site", "site": ["Sb", "4e", 0.1555, 0.6372, 0.3225]}, "method": {"name": "HSE06 supercell at one k-point, with the atoms held where r²SCAN left them after a search in PBEsol, and corrected for its size", "program": "VASP 6.6.1, with our DFT code for the band gap and the permittivities, our DFT code for the step to the valence-band top, and pydefect 0.10.1 for the correction", "known_error": "Only two deep acceptors' levels were checked, which were 0.06 and 0.13 eV deeper than measured. Any check of this hybrid's levels against measurement, here or in the notes, used r²SCAN's step from the supercell's highest filled level to the valence-band top. None was repeated with the hybrid's own step, which is used here. That step is calculated in our DFT code, and is taken to be the same in VASP."}, "notes": ["Only the nearest neighbours are listed, so longer bonds may be left out."], "caution": "The crystal's structure or ground state is in some doubt; see the notes after the results.", "structure": {"cell": {"a": 6.647, "b": 6.594, "c": 6.746, "beta": 114.76}, "sites": [["Ir", "4e", 0.2287, 0.0007, 0.21], ["Sb", "4e", 0.1555, 0.6372, 0.3225], ["Sb", "4e", 0.3505, 0.1338, 0.6223]], "relaxed_in": "r²SCAN", "starting_structure": "a calculated one from the Materials Project"}, "values": {"host_band_gap_eV": 0.76, "stable_charges": [1, 0], "transition_levels": [{"charges": "+1/0", "above_valence_band_eV": 0.43, "below_conduction_band_eV": 0.33}]}, "ground_state": {"method": "r²SCAN", "program": "our DFT code", "energy_above_hull_meV_per_atom": 0, "magnetic_order": "none"}, "notes_on_the_results": {"notes": ["Charges from +1 to −1 were calculated, in a supercell of 48 atoms whose images lie 9.8 Å apart. There, at one mean-value k-point, away from Γ, VASP relaxed ten defect structures with PBEsol, and then, with r²SCAN, the best at each charge that the defect held. A relaxation stops, often at its first step in the second functional, once it is predicted to gain under 4 meV more in the first or 8 meV in the second, and that gain is counted. One that runs out of steps may have up to 50 meV left. The size correction (after Kumagai and Oba) uses a static permittivity of 29 to 31 by axis. Of two sites it is on the one that is lowest at a charge of −1, by 0.18 eV in PBEsol. Its other charges were started only there, and on another site its levels may differ.", "VASP then ran HSE06 on two of the defect's structures and on the perfect cell, with the atoms held. Those are the states that were stable in r²SCAN or might become so, and the hybrid hasn't tested any other charge. The valence-band top is the perfect cell's highest level, moved by HSE06's own step from its k-point to the true top, and the gap of 0.8 eV is HSE06's by our DFT code. These values leave out spin–orbit coupling, which widens the ground state's gap by 0.04 eV. The step from the perfect cell's highest filled level to the valence-band top is 0.16 eV, by two HSE06 runs in our DFT code on r²SCAN's structures: the perfect supercell at its one k-point, and the crystal's own cell on a k-mesh. Having only one k-point shifts that level, usually downwards through the exact exchange, and counting the step from it cancels that error.", "As the Fermi level rises through the gap, the defect's charge goes from +1 to 0. (+1/0) lies 0.43 eV above the valence-band top and 0.33 eV below the conduction-band bottom. No negative state was found to be stable in the gap.", "Counting from the valence-band top, the study from r²SCAN's energies, in the same gap, has (+1/0) at 0.44 eV.", "At a charge of 0, with one unpaired electron and 38% of the atoms' spin on one Sb, it has 3 Ir at 2.05 to 2.11 Å, where Sb had 3 Ir at 2.62 Å and 1 Sb at 2.86 Å (of which 1 Sb is now 3.52 Å away), and lies 0.6 Å off the site. At a charge of +1, it has 3 Ir at 2.04 to 2.10 Å, where Sb had 3 Ir at 2.62 Å and 1 Sb at 2.86 Å (of which 1 Sb is now 3.74 Å away), and lies 0.7 Å off the site.", "The remaining notes are on the crystal's structure and ground state.", "An estimate puts this formula's other structure higher. It rests on a stored DFT result in ABINIT's r²SCAN, shifted by a fit to the scale of our DFT code's r²SCAN. Only the shift depends on a structure that a learned potential relaxed.", "Without spin–orbit coupling, a narrow gap in r²SCAN of a compound of Sb, Te, Hg or Tl can be too wide as well as too narrow."]}, "run_times": {"this_property": ["Our DFT code, r²SCAN single point (12 atoms, 32 k-points): 9 s on 4 vCPUs (AMD EPYC).", "Our DFT code, HSE06 single point with band energies (12 atoms, 64 k-points, bands at 8 k-points): 5.0 min on 16 vCPUs (AMD EPYC).", "Our DFT code, r²SCAN single point with band energies (12 atoms, 72 k-points, bands at 4 k-points): 14 s on 4 vCPUs (AMD EPYC).", "Our DFT code, r²SCAN DFPT Γ-point phonons, permittivity and Born charges with their ground state (12 atoms, 96 k-points, 288-point k-mesh for the density and further k-points of its own for the field's response): 4.4 min on 16 vCPUs (AMD EPYC).", "pydefect, finite-size charge corrections, 10 runs: 2 to 3 s each on 4 vCPUs, summing to 23 s.", "Our DFT code, HSE06 single point of the perfect supercell for the step to the valence-band top (48 atoms, 1 k-point): 34 s on 16 vCPUs (Intel Xeon).", "Our DFT code, HSE06 single point with band edges for the step to the valence-band top (12 atoms, 64 k-points): 44 s on 16 vCPUs (Intel Xeon).", "Its runs, timed or not, include those on the perfect crystal, and the semilocal search for the defect's structures."]}}